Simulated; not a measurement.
{"formula": "Ni5GaSe8", "space_group": "F-43m", "property": "electric field gradients and quadrupole couplings", "method": {"name": "r²SCAN", "program": "our DFT code", "known_error": "In our tests on 74 crystals, none a known magnet or with a U, 83 quadrupole couplings lay typically 10% from the measured ones, but small ones can be far off, and in four salts with nearly degenerate d orbitals Fe's Mössbauer splittings were mostly 1.6 to 3 times too large."}, "notes": ["The gradients are for atoms at rest. Vzz is the tensor's principal value of largest size. A coupling is the size of eQVzz/h, for the isotope's tabulated quadrupole moment Q (Stone, IAEA, INDC(NDS)-0833, 2021). A site's number counts its element's sites in the structure's order.", "The gradients are those of the magnetic state, whose order, uneven filling of the orbitals or slight distortion can give a site a gradient or an asymmetry that the structure's symmetry forbids. Where it makes a site's atoms differ, the largest is given. An NQR line leaves out the hyperfine field of that order, which would split it.", "The remaining notes are on the crystal's structure and ground state.", "Without a U, r²SCAN can turn an insulating sulfide or selenide with moments into a metal, as r²SCAN did GaV₄S₈ in our tests, though most such metals had no gap in HSE06 either.", "r²SCAN can give a metal moments that are too large, or that the real one lacks, and can choose the wrong order."], "caution": "Some of these results are doubtful; see the notes after them.", "structure": {"cell": {"a": 10.176}, "sites": [["Ni", "4a", 0, 0, 0], ["Ni", "16e", 0.6275, 0.6275, 0.6275], ["Ga", "4c", 0.25, 0.25, 0.25], ["Se", "16e", 0.3867, 0.3867, 0.3867], ["Se", "16e", 0.8668, 0.8668, 0.8668]], "relaxed_in": "r²SCAN", "starting_structure": "a calculated one from the Alexandria database"}, "values": {"sites": {"Ni1": {"Vzz_1e21_V_per_m2": 0.0}, "Ni2": {"Vzz_1e21_V_per_m2": -1.73, "asymmetry": 0.0, "Vzz_axis": "along ⟨111⟩", "isotope": "61Ni", "quadrupole_coupling_size_MHz": 6.78, "highest_NQR_line_MHz": 3.39}, "Ga": {"Vzz_1e21_V_per_m2": 0.0}, "Se1": {"Vzz_1e21_V_per_m2": 11.1, "asymmetry": 0.0}, "Se2": {"Vzz_1e21_V_per_m2": 2.25, "asymmetry": 0.0}}}, "ground_state": {"method": "r²SCAN", "program": "our DFT code", "energy_above_hull_meV_per_atom": 36, "magnetic_order": "ferrimagnetic"}, "notes_on_the_results": {"notes": ["By Löwdin's projections, Ni2's d orbitals hold 8.62 electrons, and dxy + dx²−y² − (dxz + dyz)/2 − dz² is −0.03, with z along the axis of Vzz. These counts move charge from anions to cations, so they compare only between sites with like neighbours, and to about 0.03 electron. A positive imbalance makes Vzz more positive, but uneven p orbitals, which aren't counted, often outweigh it.", "The gradient at Ni2 is less sure than the known error says. In our repeats of gradients over 0.3 × 10²¹ V/m² that passed our other checks, our DFT code's and VASP's sizes differed by over a quarter at 17 of 48 sites of Ni and 12 of 44 of Ir, against 4% of all others.", "At Se1 and Se2, a coarser mesh of k-points may change the gradient by up to a quarter, or by 0.04 × 10²¹ V/m² where it is small."]}, "run_times": {"this_property": ["Our DFT code, r²SCAN single point with electric field gradients (14 atoms, 9×9×9 k-mesh, spin-polarised): 53 s on 16 vCPUs (AMD EPYC).", "Our DFT code, r²SCAN single point with electric field gradients (14 atoms, 7×7×7 k-mesh, spin-polarised): 2.6 min on 4 vCPUs (Intel Xeon).", "Our DFT code, r²SCAN single point (14 atoms, 7×7×7 k-mesh, spin-polarised): 3.5 min on 4 vCPUs (Intel Xeon).", "Together these used 38 vCPU-minutes."]}}